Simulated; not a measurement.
{"formula": "Tl2SnTe5", "space_group": "I4/mcm", "property": "optical response and colour of a metal", "method": {"name": "r²SCAN+rVV10", "program": "dft", "known_error": "In our tests on 21 metals, its reflectance near 633 nm missed the measured one by 4 percentage points in the median, but by 19 to 28 in copper, TiN and AuAl₂, and in an earlier test by 38 in VN."}, "notes": ["The spectrum is that of independent particles, without local fields or spin–orbit coupling. The free electrons' damping isn't calculated, but taken as 0.1 eV. The transitions between bands are smeared by 0.1 eV, and their lifetimes, which would smooth peaks and dips, are left out.", "A reflectance is a flat surface's at normal incidence, and the colour is that of its mirror reflection in daylight. They and ε are means over polarisations. The film is free-standing and has that mean ε, and the sunlight is AM1.5G. The sphere is far smaller than the wavelength, and a value for a range is a mean over photon energy."], "caution": "Some of these results are doubtful; see the notes after them.", "values": {"unscreened_plasma_energy_of_free_electrons_eV": null, "polarisation_of_plasmon_and_onset": "none, as they are those of the mean ε", "lowest_plasmon_eV": null, "interband_onset_eV": null, "reflectance_percent": {"450 nm": 45, "550 nm": 45, "633 nm": 44, "650 nm": 43}, "permittivity_at_633_nm": {"ε1": 12, "ε2": 15}, "interband_ε2": {"0.5 eV": 1.1, "0.75 eV": 1.6, "1 eV": 12, "1.25 eV": 24, "1.5 eV": 21, "2 eV": 15, "3 eV": 15, "5 eV": 7.9}, "colour_CIELAB": {"L*": 73, "a*": -1, "b*": 0, "C*": 1}, "sunlight_absorbed_by_an_opaque_piece_percent": 54, "daylight_through_a_10_nm_film_percent": 27, "width_of_hyperbolic_range_eV": 0.0, "absorption_of_a_small_sphere_in_water_um2_per_um3": {"400 to 700 nm": 11, "700 to 1350 nm": 3.3}, "mean_interband_ε2_from_800_to_2500_nm": 13}, "structure": {"cell": {"a": 8.376, "c": 15.229}, "sites": [["Tl", "4a", 0, 0, 0.25], ["Tl", "4c", 0, 0, 0], ["Sn", "4b", 0, 0.5, 0.25], ["Te", "4d", 0, 0.5, 0], ["Te", "16l", 0.185, 0.685, 0.1354]], "relaxed_in": "r²SCAN+rVV10", "starting_structure": "a calculated one from the Materials Project"}, "ground_state": {"method": "r²SCAN+rVV10", "program": "dft", "energy_above_hull_meV_per_atom": 0, "magnetic_order": "none"}, "notes_on_the_results": {"notes": ["In this method it is a semimetal, whose few free carriers depend on how the Fermi level is smeared. Their plasma energy comes out about 0.2 eV (0.2 across c and 0.3 along c), which is too rough to count as a value, and the plasmon gets none either.", "Up to 8 eV, the mean ε₂ of the transitions between bands has a local peak of 30 at 1.4 eV. It is already over 1 at 0.3 eV, the lowest energy that is looked at, so no onset is given.", "At 633 nm, depending on the polarisation, it reflects 41% across c and 50% along c, a contrast of 9 points.", "The absorption of a small sphere of it in water has no strong, clear peak between 0.5 and 5 eV, but rises to 66 μm² per μm³ by 5 eV. The sphere's plasmon needs ε₁ near −3.5 and a small ε₂.", "From 3.76 eV to 4.34 eV, ε₁ is negative for one polarisation and positive for another, and that is the widest of several such stretches. But to count as hyperbolic it has to be larger in size than ε₂ in both, and no such range is 0.05 eV wide. Within that stretch it comes nearest at 4.00 eV, where ε is 2.3 + 13i across c and −3.7 + 15i along c.", "The remaining notes are on the crystal's structure and ground state.", "The ground state's bands, in r²SCAN+rVV10, touch or overlap only slightly, and that functional can close a real gap."]}, "run_times": {"this_property": ["r²SCAN+rVV10 single point with independent-particle optics (16 atoms, 75 k-points, 262 bands, k·p interpolation between the k-points): 3.5 min on 4 vCPUs (Intel Xeon)."]}}